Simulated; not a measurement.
{"formula": "Ta8Al7", "space_group": "P4_2/mnm", "property": "Bader charges", "method": {"name": "r²SCAN, with Bader's analysis of the density", "program": "our DFT code", "known_error": "In our tests on over 100 crystals, our DFT code's and VASP's mean charges of an element differed by 0.01 e in the median, and by about 0.3 e at most, in perchlorates, where our DFT code's match a calculation with all the electrons."}, "notes": ["Sites are numbered by element in the order of the structure's list, and are given only where an element's atoms differ by 0.05 e or more.", "A Bader charge is not an oxidation state: in a salt it's usually smaller, and in an alloy it also counts how the atoms share the space.", "Our own script averages the atoms' charges, and gives any maximum of the density on a bond between two like atoms of a non-metal or metalloid to those atoms.", "Electrons between the atoms, as in an electride, count as an atom's unless the density has a maximum there.", "The values leave out spin–orbit coupling."], "values": {"mean_charges_e": {"Ta": -0.08, "Al": 0.09}, "charges_of_unlike_sites_e": {"Al1": -0.59, "Al2": 0.34, "Al3": 0.13}, "mean_basin_volumes_Å3": {"Ta": 19.1, "Al": 14.4}}, "structure": {"cell": {"a": 9.799, "c": 5.278}, "sites": [["Ta", "8i", 0.1309, 0.4627, 0], ["Ta", "8j", 0.1806, 0.1806, 0.2485], ["Al", "2a", 0, 0, 0], ["Al", "4f", 0.4013, 0.4013, 0], ["Al", "8i", 0.0668, 0.7336, 0]], "relaxed_in": "r²SCAN", "starting_structure": "a calculated one from the Open Quantum Materials Database"}, "ground_state": {"method": "r²SCAN", "program": "our DFT code", "energy_above_hull_meV_per_atom": 82, "magnetic_order": "none"}, "run_times": {"this_property": ["Our DFT code, r²SCAN single point with Bader charges (30 atoms, 180 k-points): 89 s on 16 vCPUs (AMD EPYC)."]}}